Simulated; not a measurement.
{"step": "NH2NH* → NH2* + NH*", "face": "Ru(10-11)", "about": "Part of a network of reactions for the thermal atomic layer deposition of Ru on itself. The slab was cut from the crystal at rev-vdW-DF2's lattice (a = 2.711, c = 4.276 Å), and is 6.5 Å thick, with its lowest 50% of atoms held. In rev-vdW-DF2 its surface energy is 10% above that of the lowest face that was tried, (0001). In rev-vdW-DF2's tests of this slab with Cl, CO and an adatom, a finer k-mesh than the energies' moved an energy of adsorption by up to 0.02 eV (1.0%), a wider cell (where the site was the same) by 0.008 eV (0.4%), and more held layers by 0.09 eV (4.8%), where the percentages are of those energies' mean size.", "method": "Plane-wave PAW DFT in our DFT code. rev-vdW-DF2 made the structures and vibrations, from starts that learned potentials proposed, and r²SCAN+rVV10, optB88-vdW and RPBE are single points on those structures. optB88-vdW is close kin to rev-vdW-DF2, so their agreement shows little, and RPBE has no dispersion, so it binds large fragments too weakly. A star marks what is adsorbed. Each fragment is alone in its cell on a clean face, where a film that grows is crowded and rough. Energies are electronic, with no zero-point energy unless they say so. The slab is Ru56, with its lowest 28 atoms held, in a cell of 0.93 nm² by 22.5 Å, with a dipole correction. Its k-mesh is 2×2 shifted for structures and 3×3 for energies, which are extrapolated from a Gaussian smearing of 0.2 eV. Each energy had a search for lower electronic states. rev-vdW-DF2's also tested for a magnet, and the other methods have spin only where it found one. Wavenumbers are with the slab held still, so by the reduced mass the stretch of a bond to one of its atoms is too low, by up to about half where that atom is much the lighter. Reactants and products are each at their lowest found, and apart, from runs that aren't among those timed here. Atoms count as bonded within 1.22 times the sum of their covalent radii plus 0.1 Å, and hollows of different stacking aren't told apart.", "search": "The learned potential PET-MAD began 18 scans and 40 guesses with the bonds half made, and refined the lowest, which it also tried at 24 other places. Another learned potential climbed from 32 copies of the lowest tops. DFT tried 4 of the lowest paths, and a lower one may exist. Moves between sites and conformers are taken to be faster than the step. One calculator jumped between all these structures, which is the likely cause of any warning on its trajectory's energy.", "known_errors": ["Against 15 barriers of small molecules on Ru, Rh, Ir and NiAl, derived from measurements (three are those of functionals that match molecular beams, one of them RPBE), the mean absolute error was 0.41 eV (46% of the mean size) in rev-vdW-DF2, 0.50 (55%) in r²SCAN+rVV10, 0.35 (39%) in optB88-vdW and 0.16 (18%) in RPBE. On average rev-vdW-DF2 put the 7 from the gas 0.56 eV (77%) too low, the 5 splittings on the surface 0.29 eV (31%) too low and the 3 recombinations 0.28 eV (22%) too high. In rev-vdW-DF2, 29 differences between them of over 0.2 eV (0.87 on average) were 58% off, and 86% had the right sign. So rev-vdW-DF2 missed our pass mark (0.2 eV and 25%, with differences under 50% off and 85% right in sign). RPBE met it. Trends between faces are barely tested. No measured case had a halogen, a precursor or a large ligand, or was on Mo or a silicide.", "A random 162 steps were searched again on PET-MAD alone, about three times as hard and from another seed. In rev-vdW-DF2 its top was over 0.1 eV lower (about 14% of a typical barrier) in 24, and that much higher in 11. Only 10 of the lower ones were converged saddles that lead to the products, and those were at most 0.5 eV lower.", "As a test of the program alone, VASP made r²SCAN+rVV10 single points on the same structures for 1099 steps of smaller fragments without spin. Its barriers differed from our DFT code's by a mean 0.004 eV (0.6% of their mean size), and by at most 0.03."], "outcome": "The top is a saddle that was converged on DFT's forces, with a negative curvature along its mode. DFT relaxations from its two sides gave the structures before and after it. Those could stop at 0.05 eV/Å, so either may be a shelf and no true minimum.", "top_above_the_reactants_eV": {"rev-vdW-DF2": 0.52, "r²SCAN+rVV10": 0.61, "optB88-vdW": 0.49, "RPBE": 0.51, "range": "0.12 eV, 23% of their mean size (0.12 eV without RPBE)"}, "reaction_energy_eV": {"rev-vdW-DF2": -1.84, "r²SCAN+rVV10": -1.95, "optB88-vdW": -1.85, "RPBE": -1.75, "range": "0.20 eV, 11% of their mean size (0.11 eV without RPBE)", "signs": "agree"}, "rates": {"about": "By transition-state theory, at kT/h over the highest in free energy of the top and the two sides, with no tunnelling, diffusion or count of equivalent paths. Where two fragments meet, a constant is per site, and is to be multiplied by both coverages. The adsorbate's atoms vibrate harmonically on a rigid slab, with imaginary modes and those under 50 cm⁻¹ raised to that, which understates the entropy of what is loosely bound.", "°C": [200, 300, 400], "forward": {"rev-vdW-DF2_zero_point_change_to_the_top_eV": -0.12, "rev-vdW-DF2_prefactor_over_the_top_at_300_°C_per_s": "1.7e+13", "log10_rate_constant_per_s": {"rev-vdW-DF2": [8.9, 9.7, 10.3], "r²SCAN+rVV10": [8.0, 9.0, 9.7], "optB88-vdW": [9.3, 10.0, 10.6], "RPBE": [9.0, 9.8, 10.4], "range": [1.3, 1.0, 0.9], "range_without_RPBE": [1.3, 1.0, 0.9]}}, "backward": {"rev-vdW-DF2_zero_point_change_to_the_top_eV": -0.04, "rev-vdW-DF2_prefactor_over_the_top_at_300_°C_per_s": "1.1e+13", "log10_rate_constant_per_s": {"rev-vdW-DF2": [-11.8, -7.4, -4.3], "r²SCAN+rVV10": [-13.9, -9.2, -5.8], "optB88-vdW": [-11.6, -7.2, -4.2], "RPBE": [-10.7, -6.5, -3.6], "range": [3.2, 2.7, 2.2], "range_without_RPBE": [2.3, 2.0, 1.6]}}}, "in_rev-vdW-DF2": {"apart": {"NH2NH*": "N to 2 Ru; N to 1 Ru", "NH2*": "N to 2 Ru", "NH*": "N to 4 Ru"}, "along_the_path": {"before": {"eV_against_the_top_on_the_structures_mesh": -0.51, "parting_N1–N3_Å": 1.46, "bonded": "N to 2 Ru; N to 1 Ru"}, "top": {"eV_against_the_top_on_the_structures_mesh": 0.0, "parting_N1–N3_Å": 1.94, "bonded": "N to 2 Ru; N to 1 Ru"}, "after": {"eV_against_the_top_on_the_structures_mesh": -2.1, "parting_N1–N3_Å": 4.16, "bonded": "N to 3 Ru; N to 2 Ru"}}, "at_the_top": {"bonds_to_the_slab_Å": {"N1–Ru(s)": [2.0, 2.0], "N3–Ru(s)": [2.04]}, "own_bonds_Å": {"N1–H2": 1.03, "N3–H4": 1.02, "N3–H5": 1.02}, "bader_charge_e": -0.54, "bader_charges_e": {"N1": -0.82, "H2": 0.39, "N3": -0.85, "H4": 0.37, "H5": 0.38}, "work_function_eV": {"clean": 5.2, "with_it": 4.29}, "d_band_centre_of_the_bonded_atoms_when_clean_eV": -1.38, "largest_move_of_a_slab_atom_Å": 0.1, "wavenumbers_cm-1": "460i 149 181 355 442 538 604 674 710 731 801 1451 3339 3367 3464", "structure_Å": "N1 0.00 0.00 1.41; H2 -0.37 -0.35 2.30; N3 0.94 1.59 2.01; H4 0.25 2.11 2.56; H5 1.68 1.20 2.60; Ru(s) -0.91 0.68 -0.24; Ru(s) 1.31 -0.68 0.05; Ru(s) 1.33 2.10 0.07"}}, "run_times": ["a search for a fragment's poses with the learned potential PET-MAD (61 atoms): 67 s on 16 vCPUs (AMD EPYC).", "a search for a step's saddles with the learned potential PET-MAD (61 atoms): 733 s on 16 vCPUs (AMD EPYC).", "rev-vdW-DF2 search for a saddle and its ends in our DFT code, with the learned potential PET-MAD choosing the steps, 2 runs (61 atoms): 335 to 900 s each on 16 vCPUs (AMD EPYC, Intel Xeon).", "rev-vdW-DF2 relaxation of a slab in our DFT code (56 atoms): 27 s on 16 vCPUs (AMD EPYC).", "rev-vdW-DF2 single point on a slab in our DFT code, with a search for lower electronic states, 3 runs (56 to 61 atoms): 19 to 234 s each on 16 vCPUs (AMD EPYC).", "r²SCAN+rVV10 single point on a slab in our DFT code, with a search for lower electronic states, 2 runs (56 to 61 atoms): 114 to 134 s each on 16 vCPUs (AMD EPYC).", "optB88-vdW single point on a slab in our DFT code, with a search for lower electronic states, 2 runs (56 to 61 atoms): 45 to 51 s each on 16 vCPUs (AMD EPYC).", "RPBE single point on a slab in our DFT code, with a search for lower electronic states, 2 runs (56 to 61 atoms): 43 to 65 s each on 16 vCPUs (Intel Xeon).", "searches for saddles and their ends with a learned potential, and not DFT (61 atoms): 15 s on one shared H100.", "rev-vdW-DF2 force constants of an adsorbate by finite differences in our DFT code (61 atoms): 334 s on 16 vCPUs (AMD EPYC)."]}